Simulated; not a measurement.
{"material": "amorphous Bi₅₈Pb₄₂ oxide", "nominal_atomic_percent": {"Bi": 25.33, "O": 56.33, "Pb": 18.34}, "how_its_cells_were_made": "The learned potential PET-MAD-S 1.6 cooled 6 melts of about 103 atoms (starting temperature 4000 to 4300 K) at 89 to 96 K/ps, with its pressure corrected to DFT's, to 45% of their starting temperature, and then to 300 K in a few ps. VASP, in r²SCAN+rVV10 without spin, then relaxed each glass's atoms and volume at 0 K. Springs kept the hot anions from pairing. So fast a quench leaves more disorder than a real glass has, and the composition may really crystallise or unmix.", "cell": "Number 6 of 6. One cell's values scatter about the glass's.", "atoms_in_the_cell": {"Bi": 26, "O": 58, "Pb": 19}, "structure": {"method": "A learned potential's quench, last relaxed in r²SCAN+rVV10 by our DFT code.", "cubic_cell_side_angstrom": 12.756, "positions_angstrom": {"Bi": [[12.08, 10.53, 10.08], [0.88, 4.61, 0.43], [1.34, 7.94, 2.37], [1.14, 0.54, 3.93], [7.35, 4.07, 3.82], [9.71, 10.52, 6.39], [7.53, 5.22, 0.58], [12.16, 3.8, 9.54], [7.85, 3.39, 9.55], [4.29, 3.97, 5.81], [10.72, 3.56, 5.99], [4.32, 7.38, 4.67], [10.95, 11.12, 3.16], [1.28, 1.27, 8.09], [6.13, 10.38, 11.53], [2.02, 8.25, 11.63], [8.66, 9.34, 9.3], [3.43, 12.18, 10.58], [6.02, 6.86, 10.64], [8.35, 7.77, 3.89], [4.7, 1.57, 3.03], [4.2, 5.09, 2.04], [9.38, 11.93, 11.98], [1.75, 5.75, 7.27], [6.43, 1.64, 12.3], [2.33, 10.4, 5.62]], "O": [[0.7, 12.62, 9.57], [9.65, 5.66, 0.02], [5.01, 11.23, 9.48], [10.13, 12.52, 6.58], [11.93, 2.06, 7.9], [7.85, 10.62, 0.06], [0.34, 6.23, 3.51], [10.37, 7.35, 2.91], [2.95, 9.94, 10.52], [6.11, 8.63, 9.51], [11.85, 11.88, 11.73], [7.0, 7.9, 12.11], [4.76, 12.42, 3.94], [6.15, 8.39, 4.14], [8.69, 4.18, 2.14], [0.2, 9.29, 11.64], [1.29, 2.6, 9.82], [1.44, 5.34, 9.33], [10.52, 9.79, 8.14], [10.37, 5.26, 4.67], [2.34, 9.15, 0.71], [8.86, 2.18, 8.09], [2.2, 12.47, 6.03], [2.63, 4.41, 12.19], [1.51, 11.15, 3.74], [2.87, 5.37, 5.19], [2.78, 3.86, 7.35], [11.42, 2.05, 10.65], [12.16, 0.07, 2.67], [7.99, 0.73, 0.54], [0.1, 4.98, 6.21], [10.11, 10.06, 10.86], [6.43, 2.19, 4.23], [3.5, 2.51, 4.54], [4.33, 10.85, 6.67], [11.87, 2.66, 4.52], [9.26, 12.74, 3.69], [7.22, 1.33, 10.35], [2.57, 0.67, 2.43], [7.78, 3.4, 11.86], [6.06, 3.93, 1.99], [9.91, 11.48, 1.35], [7.94, 10.49, 7.53], [11.97, 9.67, 1.79], [9.8, 4.12, 10.17], [3.37, 7.19, 2.8], [1.07, 6.73, 0.65], [3.43, 0.66, 8.8], [7.6, 6.99, 2.12], [5.24, 5.56, 3.94], [7.79, 6.05, 10.0], [3.82, 9.76, 4.23], [7.7, 11.11, 10.21], [5.06, 6.34, 0.67], [8.77, 9.59, 2.95], [12.24, 4.55, 11.65], [9.11, 2.67, 4.77], [5.3, 12.39, 11.92]], "Pb": [[0.41, 1.06, 11.51], [3.5, 11.23, 2.35], [1.04, 4.19, 4.18], [0.55, 10.96, 0.61], [10.76, 5.27, 2.29], [6.81, 12.51, 8.7], [10.38, 0.71, 8.72], [9.91, 6.33, 10.72], [8.14, 0.84, 5.52], [3.07, 3.99, 10.05], [5.88, 8.26, 1.38], [7.71, 11.77, 2.13], [4.24, 0.38, 6.66], [4.18, 9.35, 8.6], [9.91, 8.75, 1.0], [10.4, 1.79, 2.87], [5.9, 10.6, 4.99], [11.65, 6.99, 5.0], [10.16, 3.21, 12.3]]}}, "density": {"method": "The volume that VASP's r²SCAN+rVV10 gave after the learned potential's quench.", "known_error": "It was 4% from the measured density (root mean square) in 45 oxide glasses and dense films.", "g_per_cm3": 8.24}, "thermal_conductivity": {"method": "Calculated by the harmonic theory of Allen and Feldman, in r²SCAN+rVV10 without spin, by our plane-wave PAW DFT code. That relaxed the cell's atoms again at its volume, to 0.003 eV/Å, and found its force constants by perturbation theory, at 500 eV and Γ. They were interpolated to 4×4×4 wavevectors, with the long-ranged forces of the Born charges. A mode's diffusivity sums its couplings to the others by the heat flux, and we gave that sum's delta function a Gaussian's standard deviation of 0.63 meV, which is four spacings of the lower half of the modes. The modes have Bose–Einstein statistics, and the structure is frozen at every temperature. Anharmonicity, the long free paths of sound waves, any electrons' heat and a film's interfaces are left out.", "known_error": "It usually reads low, and it failed its check on films. For about 55 bulk oxide glasses at room temperature, it gave a median 0.8 of the measured value, and 0.65 to 1.1 for eight in ten. About a quarter of those were measured as diffusivities, which we multiplied by our own heat capacities. For 19 oxide and nitride films the median was 0.8 too, but that range was 0.5 to 1.6, and it predicted the changes between one laboratory's films no better than assuming none. In–Zn and In–Ga–Zn oxides read 0.45 to 0.75, and no oxide of Hf or Zr could be checked. Other temperatures are nearly unchecked, and the cold values can be much lower still, as Si₃N₄'s was at 100 K.", "at_300_k_w_per_m_k": 0.369, "along_x_y_and_z_at_300_k_w_per_m_k": [0.382, 0.38, 0.346], "by_temperature_w_per_m_k": {"100 K": 0.21, "150 K": 0.274, "200 K": 0.319, "250 K": 0.349, "300 K": 0.369, "400 K": 0.393, "500 K": 0.405, "600 K": 0.412}}, "dielectric_response": {"method": "Perturbation theory in r²SCAN+rVV10 by our DFT code, on a shifted 2×2×2 mesh, with the ions' part from the harmonic modes at Γ. One soft mode can dominate that part in a cell.", "known_error": "These weren't themselves checked against measurements. In 356 oxide cells both constants were a median 2% above those of a method in VASP, whose static constant erred by about 25% against measured oxides. That one was 1.6 to 1.8 times too high for five of nine films with much La or Zr, and only 0.4 to 0.6 of the four highest measured constants, those of Nb₂O₅, SrTa₂O₆, LaLuO₃ and a bismuth borate.", "electronic_dielectric_constant": 5.14, "static_dielectric_constant": 25.1, "mean_born_charges_e": {"Bi": 3.62, "O": -2.54, "Pb": 2.8}}, "run_times": ["r²SCAN+rVV10 relaxation, perturbation theory with a field and Allen–Feldman sums in our DFT code (103 atoms): 2,565 s on 16 vCPUs (AMD EPYC)."]}